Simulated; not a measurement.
{"formula": "Be2C", "space_group": "Fm-3m", "property": "point defect", "of": {"defect": "Al on Be's site"}, "method": {"name": "HSE06 supercell at one k-point, with the atoms held where r²SCAN left them after a search in PBEsol, and corrected for its size", "program": "VASP 6.6.1, with our DFT code for the band gap and the permittivities, and pydefect 0.10.1 for the correction"}, "notes": ["Charges from +1 to −1 were calculated, in a supercell of 108 atoms whose images lie 9.7 Å apart. There, at one mean-value k-point, away from Γ, VASP relaxed ten defect structures with PBEsol, and then, with r²SCAN, the best at each charge that the defect held. A relaxation stops, often at its first step in the second functional, once it is predicted to gain under 4 meV more in the first or 8 meV in the second, and that gain is counted. One that runs out of steps may have up to 50 meV left. The size correction (after Kumagai and Oba) uses a static permittivity of 14.5.", "Only the nearest neighbours are listed, so longer bonds may be left out.", "A shallow level's depth isn't the hybrid's own, since the model takes its mass and permittivity from the study in r²SCAN.", "The remaining notes are on the crystal's structure and ground state.", "The gap in r²SCAN is typically 20 to 30% too narrow, by our tests."], "caution": "Some of these results are doubtful; see the notes after them.", "values": {"host_band_gap_eV": 1.91, "stable_charges": [1, 0], "transition_levels": [{"charges": "+1/0", "above_valence_band_eV": 1.89, "below_conduction_band_eV": 0.02, "kind": "shallow donor"}]}, "structure": {"cell": {"a": 4.321}, "sites": [["Be", "8c", 0.25, 0.25, 0.25], ["C", "4a", 0, 0, 0]], "relaxed_in": "r²SCAN", "starting_structure": "a measured one from the Crystallography Open Database"}, "ground_state": {"method": "r²SCAN", "program": "our DFT code", "energy_above_hull_meV_per_atom": 0, "magnetic_order": "none"}, "notes_on_the_results": {"notes": ["VASP then ran HSE06 on two of the defect's structures and on the perfect cell, with the atoms held. Those are the states that were stable in r²SCAN or might become so, and the hybrid hasn't tested any other charge. The valence-band top is the perfect cell's highest level, moved by r²SCAN's step from its k-point to the true top, and the gap of 1.9 eV is HSE06's by our DFT code.", "As the Fermi level rises through the gap, the defect's charge goes from +1 to 0. (+1/0) is shallow: no deeper state of its electron was found, and a hydrogen-like model with a calculated band mass of 0.29 free-electron masses binds it by roughly 0.019 eV. No negative state was found to be stable in the gap.", "Counting from the valence-band top, the study from r²SCAN's energies, in the same gap, has (+1/0) shallow, about 0.019 eV from the conduction-band bottom by a hydrogen-like model.", "At a charge of +1, it has 4 C at 1.93 Å and 6 Be at 2.27 Å, where Be had 4 C at 1.87 Å and 6 Be at 2.16 Å.", "In HSE06 some of the charge is in a band at a charge of 0, so that state is left out.", "At a charge of −1 the extra electrons spread widely from each of the search's usual starting structures that settled in PBEsol, whose conduction band lies too low. So four distorted starting structures were relaxed again at a k-point where that band lies 0.92 eV higher. None gave a settled structure with those electrons localised in the gap. A DX centre isn't ruled out.", "These further numbers aren't settled. A state at a charge of 0 isn't counted, since some of the charge is in a band. If it is counted, then by HSE06's own states, at +1 and 0, (+1/0) lies 0.35 eV inside the conduction band. The energy of so spread an electron depends on the cell. At its one k-point, the perfect crystal's lowest empty level lies 0.78 eV above the conduction-band bottom, and the electron gains up to 0.18 eV by exchange with itself."], "on_the_method": {"known_error": "Twenty donors' levels were 0.13 eV from measured ones on average, but the eight deeper than 0.1 eV were 0.3 off and the worst 1.2."}}, "run_times": {"this_property": ["Our DFT code, r²SCAN single point (3 atoms, 432 k-points): 4 s on 4 vCPUs (AMD EPYC).", "Our DFT code, HSE06 single point with band energies (3 atoms, 432 k-points, bands at 1 k-point): 5 s on 16 vCPUs (AMD EPYC).", "Our DFT code, r²SCAN single point with band energies (3 atoms, 10×10×10 k-mesh, bands at 4 k-points): 4 s on 4 vCPUs (AMD EPYC).", "Our DFT code, r²SCAN DFPT Γ-point phonons, permittivity and Born charges with their ground state (3 atoms, 432 k-points, further k-points of its own for the field's response): 6 s on 4 vCPUs (AMD EPYC).", "pydefect, finite-size charge corrections, 10 runs: 2 s each on 4 vCPUs, summing to 20 s.", "Its runs, timed or not, include those on the perfect crystal, and the semilocal search for the defect's structures."]}}